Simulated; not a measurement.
{"formula": "SrAgCl4", "space_group": "Pmmn", "property": "Bader charges", "method": {"name": "r²SCAN+rVV10, with Bader's analysis of the density", "program": "our DFT code", "known_error": "In our tests on over 100 crystals, our DFT code's and VASP's mean charges of an element differed by 0.01 e in the median, and by about 0.3 e at most, in perchlorates, where our DFT code's match a calculation with all the electrons."}, "notes": ["Sites are numbered by element in the order of the structure's list, and are given only where an element's atoms differ by 0.05 e or more.", "A Bader charge is not an oxidation state: in a salt it's usually smaller, and in an alloy it also counts how the atoms share the space.", "Our own script averages the atoms' charges, and gives any maximum of the density on a bond between two like atoms of a non-metal or metalloid to those atoms.", "Electrons between the atoms, as in an electride, count as an atom's unless the density has a maximum there."], "caution": "The crystal's structure or ground state is in some doubt; see the notes after the results.", "structure": {"origin_choice": 2, "cell": {"a": 4.806, "b": 8.638, "c": 7.419}, "sites": [["Ag", "2a", 0.25, 0.25, 0.0621], ["Sr", "2b", 0.25, 0.75, 0.5108], ["Cl", "2a", 0.25, 0.25, 0.7395], ["Cl", "2b", 0.25, 0.75, 0.9306], ["Cl", "4e", 0.25, 0.0587, 0.3355]], "relaxed_in": "r²SCAN+rVV10", "starting_structure": "a calculated one from the Alexandria database"}, "values": {"mean_charges_e": {"Ag": 0.84, "Sr": 1.65, "Cl": -0.62}, "charges_of_unlike_sites_e": {"Cl1": -0.59, "Cl2": -0.48, "Cl3": -0.71}, "mean_basin_volumes_Å3": {"Ag": 19.2, "Sr": 18.5, "Cl": 29.1}}, "ground_state": {"method": "r²SCAN+rVV10", "program": "our DFT code", "energy_above_hull_meV_per_atom": 46, "magnetic_order": "none"}, "notes_on_the_results": {"notes": ["The remaining notes are on the crystal's structure and ground state.", "By the formula's charges, there are holes on its Ag or its anions, which r²SCAN+rVV10 may spread too far. So the real crystal may have moments or a gap, as most other salts with such holes do in our calculations."]}, "run_times": {"this_property": ["Our DFT code, r²SCAN+rVV10 single point with Bader charges (12 atoms, 280 k-points): 13 s on 16 vCPUs (Intel Xeon)."]}}